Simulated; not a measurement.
{"formula": "Sr6InCr(BO3)6", "space_group": "R-3", "property": "relaxed structure and formation energy", "method": {"name": "r²SCAN+U (U = 1 eV on Cr)", "program": "dft", "known_error": "On oxides and halides with a U in our tests, it missed measured formation enthalpies by 0.03 eV per atom and volumes by 1% on average. Its competing phases and elements may have used one too. Put on one zero, their energies agreed within 0.13 meV per atom in nine of ten, but about one magnetic run in fifty ended in another state."}, "notes": ["A learned potential took the relaxation's first steps, and DFT finished it. No distortion of lower symmetry was looked for, except any that an order of spins or orbitals brings, so the crystal may be unstable against one.", "The hull is built from a list of measured and predicted phases of these elements, in the same method. Most of those were relaxed by a learned potential and then loosely by DFT, which in a few left the potential's cell as it was.", "The energies of the metals with a U, and of O₂, F₂ and Cl₂, each have a shift that is fitted to measured formation enthalpies.", "A label such as O1 counts that element's sites, in the structure's order.", "Our list of phases has no other structure of this formula, so none was compared.", "In our tests on oxides, the gap in r²SCAN with a U missed measured ones by 0.5 eV on average, and was about as often too wide as too narrow.", "r²SCAN+U can choose the wrong magnetic order, or give one to a crystal that really has none."], "caution": "Some of these results are doubtful; see the notes after them.", "values": {"formation_energy_eV_per_atom": -2.99, "energy_above_hull_meV_per_atom": 0, "band_gap_eV": 3.89, "gap_is_direct": false, "least_direct_gap_eV": 3.9, "density_g_per_cm3": 4.52, "volume_Å3_per_atom": 12.0, "magnetic_order": "ferromagnetic", "kind_of_order_is_decided_in_this_method": false, "net_moment_μB_per_formula_unit": 3.0, "dimensions_of_bonding": 3, "is_polar": false, "nearest_neighbours_Å": {"B–O": 1.36, "Cr–O": 1.99, "In–O": 2.18, "Sr–O": 2.53}, "neighbours": {"Sr": "9 O at 2.53 to 2.80 Å [1 more O at 3.48 Å]", "In": "6 O at 2.18 Å [InO₆ octahedron, angles 87 to 93°]", "Cr": "6 O at 1.99 Å [CrO₆ octahedron, angles 85 to 95°]", "B": "3 O (1 at 1.36 and 2 at 1.39 Å)", "O1": "1 B at 1.36 Å and 4 Sr at 2.56 to 2.78 Å", "O2": "1 B at 1.39 Å, 1 In at 2.18 Å (B–O–In 111°) and 2 Sr at 2.53 and 2.67 Å", "O3": "1 B at 1.39 Å, 1 Cr at 1.99 Å (B–O–Cr 136°) and 3 Sr (1 at 2.63, 1 at 2.71 and 1 at 2.80 Å)"}, "shortest_distances_of_other_pairs_Å": {"Sr–B": 2.89, "Sr–Cr": 3.36, "Sr–Sr": 3.83, "Sr–In": 3.97}, "lowest_mixture_of_other_formulas": [{"formula": "Sr3Cr(BO3)3", "space_group": "R-3", "share_of_atoms": 0.5, "formation_energy_eV_per_atom": -3.011, "structure_is_by_analogy": true}, {"formula": "Sr3In(BO3)3", "space_group": "R-3", "share_of_atoms": 0.5, "formation_energy_eV_per_atom": -2.946, "structure_is_by_analogy": true}], "energy_above_that_mixture_meV_per_atom": -11}, "structure": {"cell": {"a": 12.094, "c": 9.091}, "sites": [["Sr", "18f", 0.0408, 0.472, 0.3052], ["In", "3a", 0, 0, 0], ["Cr", "3b", 0, 0, 0.5], ["B", "18f", 0.0563, 0.1894, 0.2378], ["O", "18f", 0.0092, 0.2639, 0.1877], ["O", "18f", 0.0286, 0.8737, 0.1463], ["O", "18f", 0.0454, 0.1576, 0.3855]], "relaxed_in": "r²SCAN+U (U = 1 eV on Cr)", "before_relaxation": {"source": "a calculated one from the Materials Cloud three-dimensional crystals database, as copied in the data set Massive Atomic Diversity", "space_group": "R-3", "cell": {"a": 12.011, "c": 9.068}, "sites": [["Sr", "18f", 0.0408, 0.4719, 0.3044], ["In", "3a", 0, 0, 0], ["Cr", "3b", 0, 0, 0.5], ["B", "18f", 0.0559, 0.1889, 0.2377], ["O", "18f", 0.0095, 0.2648, 0.1863], ["O", "18f", 0.0265, 0.8719, 0.1473], ["O", "18f", 0.0442, 0.1574, 0.3865]]}}, "notes_on_the_results": {"notes": ["The formation energy is relative to fcc Sr (ferromagnetic in r²SCAN, unlike the real metal; the moments lower it by about 8 meV per atom), tetragonal In, Cr's fitted energy, α-rhombohedral B and O₂'s fitted energy.", "The magnetic order is undecided, since the lowest states are too close to rank with confidence. The spins lie 7.6 Å or more apart and hardly couple, so they would be paramagnetic at all but the lowest temperatures.", "The gap depends on the order: in r²SCAN+U and on the same k-points, another state, with opposed spins and no net moment, has a gap that is 0.09 eV wider.", "Occupations of the d shells' natural orbitals, out of 1 for each spin, with U = 1 eV on Cr: Cr, majority 0.98 × 3, 0.29 × 2 and minority 0.23 × 2, 0.10 × 2, 0.07.", "The band gap is indirect, from Γ to the zone-boundary point k = (0.5, 0, 0.5). Both edges of the gap belong to the majority spin. The least direct gap within one spin lies at Γ. Here k is in the reciprocal axes of the conventional cell."]}, "run_times": {"relaxation_and_ground_state": ["The learned potential PET-OMat, first guess at the structure, which DFT may not use (32 atoms): 8 s on 4 vCPUs (AMD EPYC).", "r²SCAN+U single point, 8 runs (spin-polarised): from 8 s (32 atoms, 3×3×3 k-mesh) to 42 s (64 atoms, 50 k-points) on 16 vCPUs (AMD EPYC), summing to 2.4 min.", "r²SCAN+U single point (32 atoms, 3×3×3 k-mesh, light settings): 17 s on 4 vCPUs (Intel Xeon).", "r²SCAN+U relaxation (32 atoms, 3×3×3 k-mesh, spin-polarised, 6 steps): 17 s on 16 vCPUs (AMD EPYC).", "r²SCAN+U single point with band energies, 2 runs (32 atoms, 100 k-points, spin-polarised): 28 s (bands at 51 k-points) and 34 s (bands at 43 k-points) on 16 vCPUs (AMD EPYC).", "Together these used 61 vCPU-minutes."]}}